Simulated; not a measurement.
{"formula": "LaPtAs", "space_group": "I4_1md", "property": "orbital make-up of the electronic states", "method": {"name": "r²SCAN, with Löwdin's projections of the states", "program": "our DFT code", "known_error": "In our tests on 61 crystals, our DFT code and VASP agreed within 0.05 eV on a centre and 1 point on a share nine times in ten, but another choice of orbitals often changes a share by 10 to 60% of itself, and typically moves a centre by 0.1 eV, or by 0.3 for an early metal's d and 0.7 for a metal's p."}, "notes": ["Our DFT code projects the states on free atoms' orbitals, made orthogonal by Löwdin's method, and our own script averages over energy, so counts and shares are approximate.", "A shell's centre is the mean energy of the middle 80% of its filled states, over all its element's atoms, and its marks are the means around their 10% and 90% points. Its count includes its share of the bonds, so a formally empty shell has one too.", "Energies are from the Fermi level, and states are counted down to −12 eV, or −17 for La 5d, As 4s and As 4p. A shell may have gaps between its marks, so its centre is a mean and needn't be a level. Weight in a distant band can pull a mark far out, and the centre too.", "Densities of states are of both spins, and are converged to about 5%, except beside narrow peaks and in dips. Those at the Fermi level are averaged over about 0.1 eV, so beside a steep edge they take in its tail.", "The rest of the states lies in shells that aren't named, such as most elements' outer s, or in no orbital, as between the atoms. Most metals' empty p shells aren't projected on, so their neighbours' counts and shares take in part of that weight.", "The d shell of La is wide enough to take in part of the neighbours' states, so its weight in the filled states and at the Fermi level can be too high.", "The f shell of La is empty in the free atom, so its count is mixed in from other states, and its weight in the filled states and at the Fermi level depends much on the projection.", "These states are calculated without spin–orbit coupling, which would split Pt 5d."], "caution": "The crystal's structure or ground state is in some doubt; see the notes after the results.", "structure": {"cell": {"a": 4.242, "c": 15.16}, "sites": [["La", "4a", 0, 0, 0], ["Pt", "4a", 0, 0, 0.417], ["As", "4a", 0, 0, 0.5828]], "relaxed_in": "r²SCAN", "starting_structure": "a calculated one from the Alexandria database"}, "values": {"filled_shells": {"La 5d": {"electrons_per_atom": 2.0, "centre_eV": -2.97, "lower_mark_eV": null, "upper_mark_eV": -0.4}, "La 4f": {"electrons_per_atom": 0.2, "centre_eV": -2.14, "lower_mark_eV": -5.0, "upper_mark_eV": -0.3}, "Pt 5d": {"electrons_per_atom": 9.0, "centre_eV": -3.69, "lower_mark_eV": -5.4, "upper_mark_eV": -1.9}, "As 4s": {"electrons_per_atom": 1.5, "centre_eV": -11.71, "lower_mark_eV": -12.1, "upper_mark_eV": -7.2}, "As 4p": {"electrons_per_atom": 3.7, "centre_eV": -3.66, "lower_mark_eV": -6.1, "upper_mark_eV": -0.9}}, "states_at_the_fermi_level_per_eV_per_atom": 0.41, "mean_states_per_eV_per_atom_in_ranges_from_the_fermi_level": {"−1.5 to 0 eV": 0.47, "−0.3 to 0 eV": 0.38, "0 to 0.3 eV": 0.43, "0 to 1.5 eV": 0.46}, "shares_at_the_fermi_level_percent": {"La 5d": 50, "As 4p": 15, "Pt 5d": 13, "La 4f": 5, "As 4s": 1, "the rest": 16}, "states_at_the_fermi_level_per_eV_per_atom_of_its_element": {"La 5d": 0.62, "La 4f": 0.068, "Pt 5d": 0.16, "As 4s": 0.008, "As 4p": 0.19}}, "ground_state": {"method": "r²SCAN", "program": "our DFT code", "energy_above_hull_meV_per_atom": 26, "magnetic_order": "none"}, "notes_on_the_results": {"notes": ["Part of La 5d lies far down, among the s bands, which pull its lower mark down to −8.1 eV, so that isn't given as a value.", "Within 1.5 eV of the Fermi level the density of states, per eV and atom and averaged over about 0.1 eV, is highest (0.82) at the lower end of that range. Within 1.5 eV of the Fermi level it is lowest (0.20) at +1.40 eV.", "The remaining notes are on the crystal's structure and ground state.", "The crystal lies 26 meV per atom above another structure of this formula, one built by analogy with a form of SmPtAs, in space group P6_3/mmc."]}, "run_times": {"this_property": ["Our DFT code, r²SCAN single point with density of states (6 atoms, 9×9×9 k-mesh, 16×16×16 k-mesh for the density of states): 43 s on 16 vCPUs (Intel Xeon)."]}}